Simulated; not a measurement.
{"formula": "U3Cu3Sn4", "space_group": "I-43d", "property": "magnetic ground state among collinear orders", "method": {"name": "r²SCAN", "program": "dft", "known_error": "On compounds of Ce, Yb and the actinides in our tests, it told rightly whether a magnet has a net moment or is an antiferromagnet in 29 of 41, and gave moments to 30 of 43 that have no magnetic order. Its competing phases and elements may have used any of our builds. Put on one zero, their energies agreed within 0.13 meV per atom in nine of ten, but about one magnetic run in fifty ended in another state."}, "notes": ["The moments are spins alone, and a site's is that within a sphere whose radius is about 0.4 of its atom's shortest bond.", "The values with spin–orbit coupling rest on a further run, with no atom moved and the spins started along c. All the others leave it out. A small change in an actinide's spin doesn't show that the coupling matters little.", "A partly filled 5f shell has several states in r²SCAN, and a calculation can end in one that is up to 0.1 eV per atom above the lowest, with another gap and another ranking of the magnetic orders. In our tests, r²SCAN's volumes for metals with moments on uranium ran from 4% too small to 7% too large.", "The moments on uranium are the spins alone, without the orbital moment, which opposes the spin and is usually as large or larger. The real moments on uranium, and their order, may be quite different, and in many such metals they vanish.", "The fillings of the 5f orbitals in these states weren't compared, so some of the difference between them may not be a coupling of the spins.", "DFT can miss strong correlation in the 5f bands of uranium, so the real states at the Fermi level may be quite different.", "r²SCAN can give a metal moments that are too large, or that the real one lacks, and can choose the wrong order."], "caution": "Some of these results are doubtful; see the notes after them.", "structure": {"cell": {"a": 9.615}, "sites": [["U", "12a", 0.375, 0, 0.25], ["Cu", "12b", 0.875, 0, 0.25], ["Sn", "16c", 0.0812, 0.0812, 0.0812]], "relaxed_in": "r²SCAN", "starting_structure": "a calculated one from the Materials Project"}, "values": {"magnetic_order": "antiferromagnetic", "kind_of_order_is_decided_in_this_method": true, "net_moment_μB_per_formula_unit": 0.0, "site_moments_μB": {"U": [2.39, -2.39]}, "with_spin_orbit": {"sizes_of_spin_moments_μB": {"U": 2.2}}, "without_it_on_the_same_k_points": {"sizes_of_spin_moments_μB": {"U": 2.39}}, "list_of_orders": [{"order": "the ground state's order (spins opposed in 2/3 of the U–U pairs at 4.50 Å and 1/3 at 5.38 Å)", "energy_meV_per_magnetic_atom": -40}, {"order": "spins opposed in half of the U–U pairs at 4.50 Å and half at 5.38 Å", "energy_meV_per_magnetic_atom": -38}, {"order": "spins opposed in 2/3 of the U–U pairs at 4.50 Å and half at 5.38 Å", "energy_meV_per_magnetic_atom": -34}, {"order": "spins opposed in half of the U–U pairs at 4.50 Å and 2/3 at 5.38 Å", "energy_meV_per_magnetic_atom": -33}, {"order": "parallel spins", "energy_meV_per_magnetic_atom": 0}]}, "measured": ["The measured magnetic order is antiferromagnetic, down to 1.7 K, from heat capacity and magnetisation, on single crystals (Shlyk et al., arXiv:cond-mat/0003214, 2000).", "A real order can be non-collinear, or repeat over a longer distance than any of the few arrangements that are calculated."], "ground_state": {"method": "r²SCAN", "program": "dft", "energy_above_hull_meV_per_atom": 0}, "notes_on_the_results": {"notes": ["By their coarse meshes of k-points, the list's energies can be several meV off.", "Spins are opposed in 2/3 of the U–U pairs at 4.50 Å and in 1/3 at 5.37 Å. The spins form (100) layers 1.2 Å apart, two up and two down.", "This is the lowest state found from nine collinear starts. The list's distances and energies, per U, are from rougher runs with fewer k-points, on the structure relaxed from parallel spins. With the two compared states relaxed and with the full k-points, this state lies 45 meV per U below parallel spins. The list leaves out further states, from −32 up.", "In its magnetic order, a distortion strains the crystal by up to 0.9% and shifts atoms by up to 0.03 Å, which is averaged out in the structure that is given."]}}